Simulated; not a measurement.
{"formula": "Na3PdRh3O8", "space_group": "R-3m", "property": "refractive index and optical absorption", "method": {"name": "r²SCAN by independent particles, moved to HSE06's gap, without excitons, local fields, phonons or spin–orbit coupling", "program": "dft"}, "notes": ["The onsets share the error of HSE06's gap. In our tests on 13 compounds of Ru, Rh or Os without moments, to which it gave under 2.3 eV, HSE06's gap was always wider than the measured one, by 0.35 eV on average.", "Coordinates of k are in the reciprocal axes of the conventional cell."], "caution": "Some of these results are doubtful; see the notes after them.", "structure": {"cell": {"a": 6.157, "c": 15.718}, "sites": [["Na", "9d", 0.5, 0, 0.5], ["Pd", "3a", 0, 0, 0], ["Rh", "9e", 0.5, 0, 0], ["O", "6c", 0, 0, 0.2665], ["O", "18h", 0.1646, 0.8354, 0.0649]], "relaxed_in": "r²SCAN", "starting_structure": "a calculated one from the Alexandria database"}, "values": {"refractive_index_at_long_wavelengths": 2.47, "electronic_permittivity": 6.1, "refractive_index_at_589_nm": 2.89, "refractive_index_at_589_nm_by_polarisation": {"across c": 3.11, "along c": 2.38}, "birefringence_at_long_wavelengths": 0.511, "birefringence_at_589_nm": 0.723, "abbe_number": null, "onset_of_direct_absorption_at_1_per_μm_eV": 2.14, "onset_above_band_gap_eV": 0.0, "onset_of_direct_absorption_at_10_per_μm_eV": 2.54, "direct_absorption_at_589_nm_per_μm": 0, "efficiency_of_an_ideal_solar_cell_0.5_μm_thick_by_direct_absorption_percent": 19.5}, "ground_state": {"method": "r²SCAN", "program": "dft", "energy_above_hull_meV_per_atom": 14, "magnetic_order": "none"}, "notes_on_the_results": {"notes": ["The shift to HSE06's gap, of 1.21 eV, is probably set by d or f levels. It would then be false for the other transitions, and this spectrum far from the real one.", "Every transition is moved up by 1.21 eV, which makes the least direct gap 2.14 eV, as in HSE06. That is also its band gap.", "The transition across r²SCAN's least direct gap, at the zone-boundary point k = (0, 0.5, 1), is weak: its Kane energy 2|p|²/m is 0.10 eV, as a mean over polarisations (0.08 across c and 0.12 along c). The first transition at that point whose mean Kane energy is 1 eV or more lies 2.70 eV higher.", "Up to 9 eV, the mean ε₂, smoothed by 0.1 eV, has 6 peaks, of which the lowest in energy and the most prominent are 3.7 at 2.8 eV, 5.3 at 5.0 eV, 8.2 at 6.1 eV and 6.3 at 8.2 eV.", "The mean index rises by 0.3397 from 656 to 486 nm, for an Abbe number of 5.6, which doesn't count, since the crystal absorbs at or near those wavelengths.", "Sunlight (AM1.5G) offers 11.6 mA/cm² above the band gap of 2.14 eV, of which a film 500 nm thick on a mirror, with no reflection at its front, absorbs 11.5. With only the radiative loss of a perfect absorber with that gap, a film's efficiency would be 19.5%. That is as uncertain as the absorption near the edge.", "The shift exceeds the gap that it corrects, so the strength of the absorption near the edge is uncertain.", "The remaining notes are on the crystal's structure and ground state.", "In our tests on compounds of Rh, Ir, Pd, Pt or Au with oxygen or a halogen, so narrow a gap in r²SCAN was typically 45 to 65% narrower than HSE06's, which may itself be too wide."], "on_the_method": {"known_error": "In our test on pyrite, in which so large a shift was set by d levels, this method put the edge of absorption over 1 eV too high."}}, "run_times": {"this_property": ["HSE06 single point with band energies (15 atoms, 108 k-points, bands at 3 k-points): 30 s on 16 vCPUs (Intel Xeon).", "r²SCAN single point with independent-particle optics (15 atoms, 6×6×6 k-mesh, 133 bands, k·p interpolation between the k-points): 81 s on 4 vCPUs (Intel Xeon).", "r²SCAN single point with independent-particle optics (15 atoms, 6×6×6 k-mesh, 1 k-point for the optics, 40 empty bands): 25 s on 4 vCPUs (Intel Xeon).", "Together these used 15 vCPU-minutes."]}}